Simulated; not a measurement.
{"conductor": "TiAl (L10)", "space_group": "P4/mmm (123)", "shape": "a free-standing (111) film", "atoms_in_the_bare_cut's_repeat": "Al2Ti2", "nominal_thickness_nm_at_r²SCAN's_lattice": 0.46, "series": ["The (111) films of TiAl (L10)"], "about": "The ballistic conductance counts the channels that are open along the current, with the atoms at rest. It's the most that this perfect periodic structure could pass, with ideal contacts, and isn't a resistivity: a real line conducts far less once it's longer than a mean free path, and roughness can scatter its surface's states most.", "method": "Plane-wave PAW DFT in VASP, in r²SCAN, PBEsol and RPBE, at 450 eV, with the datasets Al and Ti_pv, about 15 Å of vacuum and no dipole correction. The structure is r²SCAN's, and in PBEsol and RPBE it's scaled evenly to that method's own bulk volume, without being relaxed again. The self-consistent run, which gives the work function, has a Gaussian smearing of 0.06 eV, and k-points that span 60 Å or more. In its fixed potential we took the bands and their slopes at 1360 k-points in r²SCAN, on a mesh that is 3 times as fine near the Fermi level. Our own script then continued each level linearly across its cell of that mesh, found the chemical potential at 300 K, and averaged the number of open channels over the electrons' energies. The bulk's values are calculated likewise, along the same direction. The nominal thickness is that of a layer that holds the conductor's atoms at the bulk's mean volume for an atom. The excess energy is at 0 K, over as much of the bulk crystal as its atoms make. 1 fΩ m² is 10⁻¹⁵ Ω m², and one quantum is 77.5 µS.", "structure_found_by": "It's a flat cut through the crystal. It keeps r²SCAN's bulk lattice along its plane, in the shortest repeat. PBEsol relaxed all its atoms, both as cut and from a shaken start with no symmetry. The shaken one ended no lower, to within 4 meV, so r²SCAN then relaxed the other. Longer repeats and other packings weren't searched, so it needn't be the lowest form, and a real film might reconstruct or break up. r²SCAN's relaxation has 0.1 eV of smearing, and k-points that span 40 Å or more. With those it also tried a start with parallel moments and one with mixed signs. The cell is 0.339 eV lower with moments, so it was relaxed again with them, and the other methods start from those. Each method's final run also started from larger moments, whose state is taken, with no further relaxation, if it's over 3 meV lower. Another magnetic order may be lower still.", "tests": "Our sums gave free electrons' exact conductance within 1% in one, two and three dimensions, but they can miscount at a node or a small gap, usually upwards, unless the mesh there is very fine. Several metals' bulk conductances are within about 1% of those that a second code, our DFT code, gave by another method, and CoSi's and CuAl2's within 3%. A finer mesh moved most tested bulks' by at most about 1%. In seven films, of Cu, Ru, Mo, NiAl, MoP, CoSi and NbAs, a cutoff of 600 eV, 5 Å more vacuum, denser k-points or a finer mesh for the bands moved r²SCAN's conductance by at most 1.1%, its excess energy by 0.4% and its work function by 0.03 eV (0.7%). ", "lab_check": "The conductance hasn't been checked against measurements. The work functions missed our check, on 24 clean faces of ten elements, in films of 1.5 nm or more, against Derry, Kern and Worth's recommended values (as arXiv:1902.07811 quotes them). On average r²SCAN's were 0.28 eV (5.9%) off, PBEsol's 0.20 eV (4.2%) and RPBE's 0.41 eV (8.7%), mostly too low, where our mark was 5%. Their changes between faces were 38 to 43% off, against a mark of 35%, though about 89% had the right sign.", "doubts": ["Its planes and directions are indexed in the four-atom, face-centred cell.", "Some of these results are doubtful; see the notes after them."], "results": {"r²SCAN": {"ballistic_conductance_along": {"[1-10]": {"in_quanta_of_2e2_over_h_per_nm_of_width": 4.76, "per_area_of_the_cross_section_per_fOhm_m2": 0.798, "the_bulk's_per_fOhm_m2": 0.841, "over_the_bulk's": 0.949, "quanta_with_the_chemical_potential_shifted_by_eV": {"-0.2": 2.95, "-0.1": 3.97, "+0.1": 4.56, "+0.2": 4.66}, "percent_in_the_up_spin": 43, "conductivity_over_the_bulk's_if_all_states_had_one_lifetime": 0.93}, "[11-2]": {"in_quanta_of_2e2_over_h_per_nm_of_width": 4.54, "per_area_of_the_cross_section_per_fOhm_m2": 0.761, "the_bulk's_per_fOhm_m2": 0.796, "over_the_bulk's": 0.956, "quanta_with_the_chemical_potential_shifted_by_eV": {"-0.2": 3.18, "-0.1": 3.95, "+0.1": 4.58, "+0.2": 4.36}, "percent_in_the_up_spin": 54, "conductivity_over_the_bulk's_if_all_states_had_one_lifetime": 0.941}}, "density_of_states_at_the_chemical_potential_per_eV_and_atom_of_the_conductor": 0.769, "the_bulk's_density_of_states": 0.778, "work_function_eV": 4.22, "excess_energy_eV_per_atom": 0.737, "excess_energy_per_nominal_surface_J_m2": 1.7, "moments_in_the_atoms'_spheres_muB": {"least": -0.01, "most": 1.19, "sum": 2.36}}, "PBEsol": {"lengths_scaled_by": 0.9942, "ballistic_conductance_along": {"[1-10]": {"in_quanta_of_2e2_over_h_per_nm_of_width": 4.58, "per_area_of_the_cross_section_per_fOhm_m2": 0.773, "the_bulk's_per_fOhm_m2": 0.887, "over_the_bulk's": 0.871, "quanta_with_the_chemical_potential_shifted_by_eV": {"-0.2": 4.99, "-0.1": 5.05, "+0.1": 4.55, "+0.2": 5.39}, "percent_in_the_up_spin": 36, "conductivity_over_the_bulk's_if_all_states_had_one_lifetime": 0.704}, "[11-2]": {"in_quanta_of_2e2_over_h_per_nm_of_width": 3.83, "per_area_of_the_cross_section_per_fOhm_m2": 0.645, "the_bulk's_per_fOhm_m2": 0.84, "over_the_bulk's": 0.768, "quanta_with_the_chemical_potential_shifted_by_eV": {"-0.2": 4.21, "-0.1": 3.92, "+0.1": 3.88, "+0.2": 4.33}, "percent_in_the_up_spin": 45, "conductivity_over_the_bulk's_if_all_states_had_one_lifetime": 0.555}}, "density_of_states_at_the_chemical_potential_per_eV_and_atom_of_the_conductor": 1.06, "the_bulk's_density_of_states": 0.891, "work_function_eV": 4.4, "excess_energy_eV_per_atom": 0.819, "excess_energy_per_nominal_surface_J_m2": 1.91, "moments_in_the_atoms'_spheres_muB": {"least": 0.0, "most": 0.84, "sum": 1.68}}, "RPBE": {"lengths_scaled_by": 1.0112, "ballistic_conductance_along": {"[1-10]": {"in_quanta_of_2e2_over_h_per_nm_of_width": 4.27, "per_area_of_the_cross_section_per_fOhm_m2": 0.708, "the_bulk's_per_fOhm_m2": 0.842, "over_the_bulk's": 0.841, "quanta_with_the_chemical_potential_shifted_by_eV": {"-0.2": 3.64, "-0.1": 4.2, "+0.1": 4.33, "+0.2": 4.45}, "percent_in_the_up_spin": 35, "conductivity_over_the_bulk's_if_all_states_had_one_lifetime": 0.762}, "[11-2]": {"in_quanta_of_2e2_over_h_per_nm_of_width": 4.03, "per_area_of_the_cross_section_per_fOhm_m2": 0.668, "the_bulk's_per_fOhm_m2": 0.798, "over_the_bulk's": 0.837, "quanta_with_the_chemical_potential_shifted_by_eV": {"-0.2": 3.14, "-0.1": 3.81, "+0.1": 4.23, "+0.2": 4.39}, "percent_in_the_up_spin": 45, "conductivity_over_the_bulk's_if_all_states_had_one_lifetime": 0.697}}, "density_of_states_at_the_chemical_potential_per_eV_and_atom_of_the_conductor": 0.911, "the_bulk's_density_of_states": 0.905, "work_function_eV": 4.16, "excess_energy_eV_per_atom": 0.684, "excess_energy_per_nominal_surface_J_m2": 1.54, "moments_in_the_atoms'_spheres_muB": {"least": 0.0, "most": 0.95, "sum": 1.9}}}, "agreement_on_the_conductance_per_area": {"[1-10]": {"range_across_methods_as_percent_of_their_mean": 12, "it_is": "below the bulk's in every method"}, "[11-2]": {"range_across_methods_as_percent_of_their_mean": 17, "it_is": "below the bulk's in every method"}}, "inside_the_film": {"about": "In r²SCAN. The shares of the conductance along [1-10] weigh each state by its projections on the atoms' spheres, which favour d orbitals.", "layers": 2, "spacings_of_the_top_layers_in_the_bulk_and_here_A": [[2.312, 2.28]], "percent_of_the_conductance_by_layer_from_the_top": [["AlTi", 50.0], ["AlTi", 50.0]]}, "structure_in_r²SCAN": {"repeat_A": [[2.8119, 0.0, 0.0], [0.0, 4.9412, 0.0]], "currents'_directions": {"[1-10]": [1.0, 0.0, 0.0], "[11-2]": [0.0, 1.0, 0.0]}, "atoms_A": [["Al", 2.812, 0.085, 7.444], ["Ti", 1.406, 2.535, 7.575], ["Al", 2.812, 1.515, 9.856], ["Ti", 1.406, -0.935, 9.725]], "their_moments_muB": [-0.01, 1.17, -0.01, 1.17]}, "notes_on_the_results": {"doubts": ["A start with moments didn't settle or gave no result, so a lower magnetic state may be missed.", "It has moments in r²SCAN, unlike the bulk in these runs. r²SCAN tends to overestimate a metal's moments, so they may be too large or spurious."]}, "run_times": ["r²SCAN relaxation of a bulk crystal, in VASP (2 atoms): 24 s on 16 vCPUs (AMD EPYC).", "r²SCAN bands of a bulk crystal, in VASP (2 atoms): 629 s on 16 vCPUs (Intel Xeon).", "PBEsol relaxation of a bulk crystal, in VASP, 2 runs (2 atoms): 21 to 22 s each on 16 vCPUs (AMD EPYC).", "PBEsol bands of a bulk crystal, in VASP (2 atoms): 284 s on 16 vCPUs (AMD EPYC).", "RPBE relaxation of a bulk crystal, in VASP, 2 runs (2 atoms): 9 to 23 s each on 16 vCPUs (AMD EPYC).", "RPBE bands of a bulk crystal, in VASP (2 atoms): 62 s on 16 vCPUs (AMD EPYC).", "PBEsol relaxation of a film, in VASP, 2 runs (4 atoms): 70 to 146 s each on 16 vCPUs (AMD EPYC).", "r²SCAN relaxation of a film, in VASP, 2 runs (4 atoms): 169 to 371 s each on 16 vCPUs (AMD EPYC).", "r²SCAN single point of a film, in VASP, 4 runs (4 atoms): 207 to 791 s each on 16 vCPUs (AMD EPYC, Intel Xeon).", "r²SCAN bands of a film, in VASP (4 atoms): 2,232 s on 16 vCPUs (Intel Xeon).", "r²SCAN single point of a bulk crystal, in VASP (2 atoms): 210 s on 16 vCPUs (AMD EPYC).", "PBEsol bands of a film, in VASP (4 atoms): 1,746 s on 16 vCPUs (AMD EPYC).", "PBEsol single point of a film, in VASP (4 atoms): 94 s on 16 vCPUs (AMD EPYC).", "PBEsol single point of a bulk crystal, in VASP (2 atoms): 55 s on 16 vCPUs (AMD EPYC).", "RPBE bands of a film, in VASP (4 atoms): 1,014 s on 16 vCPUs (AMD EPYC).", "RPBE single point of a film, in VASP (4 atoms): 132 s on 16 vCPUs (AMD EPYC).", "RPBE single point of a bulk crystal, in VASP (2 atoms): 95 s on 16 vCPUs (Intel Xeon)."]}